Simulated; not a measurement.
{"formula": "Sr4BiNTe", "space_group": "I4mm", "property": "electric field gradients and quadrupole couplings", "method": {"name": "r²SCAN+rVV10", "program": "dft", "known_error": "In our tests on 74 crystals, 83 quadrupole couplings of various elements lay typically 10% from the measured ones, and within 25% four times in five, though small ones can be far off."}, "notes": ["The gradients are for atoms at rest. Vzz is the tensor's principal value of largest size. A coupling is the size of eQVzz/h, for the isotope's tabulated quadrupole moment Q (Stone, IAEA, INDC(NDS)-0833, 2021, and for Bi arXiv:2503.19488). A site's number counts its element's sites in the structure's order. The gradients are calculated with harder PAW data than usual, which can change the gradients at elements other than Bi by about a tenth.", "Spin–orbit coupling is left out, which can move the gradients at and beside Bi and Te. In our tests it moved some heavy elements' by next to nothing, and Bi's in Bi₂Se₃ by over half.", "The remaining notes are on the crystal's structure and ground state.", "Without spin–orbit coupling, the gap in r²SCAN+rVV10 of a compound of Pb, Bi or Po can be far wider than the real one, as it is in PbTe and Bi₂Te₃.", "With spin–orbit coupling a gap in r²SCAN+rVV10 is usually too narrow, so it needn't be nearer the real one than the gap without."], "values": {"sites": {"Sr1": {"Vzz_1e21_V_per_m2": -14.5, "asymmetry": 0.0, "isotope": "87Sr", "quadrupole_coupling_size_MHz": 107, "highest_NQR_line_MHz": 17.9}, "Sr2": {"Vzz_1e21_V_per_m2": -2.23, "asymmetry": 0.0, "isotope": "87Sr", "quadrupole_coupling_size_MHz": 16.5, "highest_NQR_line_MHz": 2.75}, "Sr3": {"Vzz_1e21_V_per_m2": -20.2, "asymmetry": 0.03, "isotope": "87Sr", "quadrupole_coupling_size_MHz": 149, "highest_NQR_line_MHz": 24.8}, "Bi": {"Vzz_1e21_V_per_m2": -7.12, "asymmetry": 0.0, "Vzz_axis": "along c (towards a neighbouring Sr)", "isotope": "209Bi", "quadrupole_coupling_size_MHz": 72.6, "highest_NQR_line_MHz": 12.1}, "N": {"Vzz_1e21_V_per_m2": 2.02, "asymmetry": 0.0, "isotope": "14N", "quadrupole_coupling_size_MHz": 0.996, "highest_NQR_line_MHz": 0.747}, "Te": {"Vzz_1e21_V_per_m2": -6.49, "asymmetry": 0.0}}}, "structure": {"cell": {"a": 5.073, "c": 17.073}, "sites": [["Sr", "2a", 0, 0, 0], ["Sr", "2a", 0, 0, 0.3198], ["Sr", "4b", 0, 0.5, 0.1603], ["Bi", "2a", 0, 0, 0.8003], ["N", "2a", 0, 0, 0.1457], ["Te", "2a", 0, 0, 0.5173]], "relaxed_in": "r²SCAN+rVV10", "starting_structure": "a calculated one, made by putting other elements into a structure from the Materials Project or the Crystallography Open Database and relaxing it with the learned potential PET-OMat"}, "ground_state": {"method": "r²SCAN+rVV10", "program": "dft", "energy_above_hull_meV_per_atom": 31, "magnetic_order": "none"}, "notes_on_the_results": {"notes": ["By Löwdin's projections, Bi's p orbital along the axis of Vzz holds 1.35 electrons, and the two across it 1.32 each on average. These counts move charge from anions to cations, so they compare only between sites with like neighbours, and to about 0.03 electron. In our tests an imbalance of under 0.2 electron followed the gradient poorly."]}, "run_times": {"this_property": ["r²SCAN+rVV10 single point with electric field gradients (7 atoms, 243 k-points, 800 eV cutoff): 48 s on 4 vCPUs (AMD EPYC).", "r²SCAN+rVV10 single point (7 atoms, 243 k-points): 25 s on 4 vCPUs (AMD EPYC).", "Together these used 4.9 vCPU-minutes."]}}